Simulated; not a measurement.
{"series": "A metal's adatom takes a ligand from the terrace and desorbs (the metal and its face: Pd on Pd(111); the atoms of that element that it already has: 1; its other ligands, which are O atoms: 0; the atoms of that element on the cell's terrace: 1)", "what_changes": "the element that it takes", "about": "These values are gathered from the members' own records, and the series may have further members that aren't given here. A pair of members is compared in the methods that have both. The methods disagree on it if two put it in opposite orders, each by more than any stated margin, and it's otherwise too close to tell if one is within that margin. Signs are counted likewise. A percentage is null where the mean size is within the margin. Agreement between methods doesn't show that they're right.", "quantities": [{"quantity": "the barrier to the ligand's uptake, from the lowest earlier minimum, in eV", "methods_and_checks": ["Plane-wave PAW DFT on slabs in the DFT code, with no zero-point terms. A learned potential proposed the structures, r²SCAN+rVV10 converged them, and any other method is a single point on those. This sort of step hasn't been checked against measurements. In a related check of 14 measured bonds of H, O, Cl and I atoms to metals, r²SCAN+rVV10 overbound by a mean 12% (28% in the four with a halogen), where RPBE erred by 5%. The methods' agreement is therefore also counted without them. Each member's path starts from just one arrangement. So a difference of several tenths of an eV, or as much as a barrier itself, may only reflect the side from which the ligand comes, or a missed path."], "members": [{"member": "F", "note": "Its own record lists a doubt. The barrier's saddle is that of the approach across the terrace, with the new bond's atoms still 2.9 Å apart.", "r²SCAN+rVV10": 0.01, "rev-vdW-DF2": 0.0, "RPBE": -0.01}, {"member": "Cl", "note": "Its own record lists a doubt. Its saddle is very loose, or another motion's. The barrier's saddle is that of the approach across the terrace, with the new bond's atoms still 3.9 Å apart.", "r²SCAN+rVV10": 0.14, "rev-vdW-DF2": 0.19, "RPBE": 0.22}, {"member": "Br", "note": "Its own record lists a doubt. Its saddle is very loose, or another motion's. The barrier's saddle is that of the approach across the terrace, with the new bond's atoms still 3.7 Å apart. The barrier counts from before a move of 1.1 Å to the path's start, whose own saddle wasn't located. Its path ends 0.22 eV above the lowest adsorbed product found. ", "r²SCAN+rVV10": 0.04, "rev-vdW-DF2": 0.09, "RPBE": 0.12}], "agreement": {"margin": 0.03, "rev-vdW-DF2 against r²SCAN+rVV10": {"on_each_member's_sign": {"agree": 2, "disagree": 0, "too_close_to_tell": 1}, "on_each_pair's_order": {"agree": 2, "disagree": 0, "too_close_to_tell": 1}, "mean_difference": 0.03, "mean_absolute_difference_as_percent_of_the_mean_size": 57.9, "mean_absolute_difference_in_changes_between_members_as_percent_of_their_mean_size": 46.2}, "RPBE against r²SCAN+rVV10": {"on_each_member's_sign": {"agree": 2, "disagree": 0, "too_close_to_tell": 1}, "on_each_pair's_order": {"agree": 2, "disagree": 0, "too_close_to_tell": 1}, "mean_difference": 0.0467, "mean_absolute_difference_as_percent_of_the_mean_size": 94.7, "mean_absolute_difference_in_changes_between_members_as_percent_of_their_mean_size": 76.9}}}, {"quantity": "the reaction energy of the ligand's uptake, to the lowest adsorbed product found, in eV", "methods_and_checks": ["Plane-wave PAW DFT on slabs in the DFT code, with no zero-point terms. A learned potential proposed the structures, r²SCAN+rVV10 converged them, and any other method is a single point on those. This sort of step hasn't been checked against measurements. In a related check of 14 measured bonds of H, O, Cl and I atoms to metals, r²SCAN+rVV10 overbound by a mean 12% (28% in the four with a halogen), where RPBE erred by 5%. The methods' agreement is therefore also counted without them."], "members": [{"member": "F", "note": "Its own record lists a doubt.", "r²SCAN+rVV10": -0.7, "rev-vdW-DF2": -0.79, "RPBE": -0.82}, {"member": "Cl", "note": "Its own record lists a doubt.", "r²SCAN+rVV10": -0.33, "RPBE": -0.2}, {"member": "Br", "note": "Its own record lists a doubt.", "r²SCAN+rVV10": -0.34, "RPBE": -0.14}]}, {"quantity": "the desorption energy of the lowest adsorbed product found, in eV", "methods_and_checks": ["Plane-wave PAW DFT on slabs in the DFT code, with no zero-point terms. A learned potential proposed the structures, r²SCAN+rVV10 converged them, and any other method is a single point on those. This sort of step hasn't been checked against measurements. In a related check of 14 measured bonds of H, O, Cl and I atoms to metals, r²SCAN+rVV10 overbound by a mean 12% (28% in the four with a halogen), where RPBE erred by 5%. The methods' agreement is therefore also counted without them."], "members": [{"member": "F", "note": "Its own record lists a doubt.", "r²SCAN+rVV10": 3.54, "rev-vdW-DF2": 3.06, "RPBE": 1.93}, {"member": "Cl", "note": "Its own record lists a doubt.", "r²SCAN+rVV10": 4.31, "rev-vdW-DF2": 3.75, "RPBE": 2.25}, {"member": "Br", "note": "Its own record lists a doubt.", "r²SCAN+rVV10": 4.64, "rev-vdW-DF2": 4.06, "RPBE": 2.43}], "agreement": {"margin": 0.03, "all methods but RPBE": {"on_each_member's_sign": {"agree": 3, "disagree": 0}, "on_each_pair's_order": {"agree": 3, "disagree": 0}}, "all methods": {"on_each_member's_sign": {"agree": 3, "disagree": 0}, "on_each_pair's_order": {"agree": 3, "disagree": 0}}, "rev-vdW-DF2 against r²SCAN+rVV10": {"on_each_member's_sign": {"agree": 3, "disagree": 0}, "on_each_pair's_order": {"agree": 3, "disagree": 0}, "mean_difference": -0.54, "mean_absolute_difference_as_percent_of_the_mean_size": 13.0, "mean_absolute_difference_in_changes_between_members_as_percent_of_their_mean_size": 9.1}, "RPBE against r²SCAN+rVV10": {"on_each_member's_sign": {"agree": 3, "disagree": 0}, "on_each_pair's_order": {"agree": 3, "disagree": 0}, "mean_difference": -1.96, "mean_absolute_difference_as_percent_of_the_mean_size": 47.1, "mean_absolute_difference_in_changes_between_members_as_percent_of_their_mean_size": 54.5}}}, {"quantity": "the reaction energy, to the product in the gas, in eV", "methods_and_checks": ["Plane-wave PAW DFT on slabs in the DFT code, with no zero-point terms. A learned potential proposed the structures, r²SCAN+rVV10 converged them, and any other method is a single point on those. This sort of step hasn't been checked against measurements. In a related check of 14 measured bonds of H, O, Cl and I atoms to metals, r²SCAN+rVV10 overbound by a mean 12% (28% in the four with a halogen), where RPBE erred by 5%. The methods' agreement is therefore also counted without them."], "members": [{"member": "F", "note": "Its own record lists a doubt.", "r²SCAN+rVV10": 2.83, "rev-vdW-DF2": 2.27, "RPBE": 1.11}, {"member": "Cl", "note": "Its own record lists a doubt.", "r²SCAN+rVV10": 3.98, "rev-vdW-DF2": 3.51, "RPBE": 2.05}, {"member": "Br", "note": "Its own record lists a doubt.", "r²SCAN+rVV10": 4.31, "rev-vdW-DF2": 3.83, "RPBE": 2.29}], "agreement": {"margin": 0.03, "all methods but RPBE": {"on_each_member's_sign": {"agree": 3, "disagree": 0}, "on_each_pair's_order": {"agree": 3, "disagree": 0}}, "all methods": {"on_each_member's_sign": {"agree": 3, "disagree": 0}, "on_each_pair's_order": {"agree": 3, "disagree": 0}}, "rev-vdW-DF2 against r²SCAN+rVV10": {"on_each_member's_sign": {"agree": 3, "disagree": 0}, "on_each_pair's_order": {"agree": 3, "disagree": 0}, "mean_difference": -0.503, "mean_absolute_difference_as_percent_of_the_mean_size": 13.6, "mean_absolute_difference_in_changes_between_members_as_percent_of_their_mean_size": 6.1}, "RPBE against r²SCAN+rVV10": {"on_each_member's_sign": {"agree": 3, "disagree": 0}, "on_each_pair's_order": {"agree": 3, "disagree": 0}, "mean_difference": -1.89, "mean_absolute_difference_as_percent_of_the_mean_size": 51.0, "mean_absolute_difference_in_changes_between_members_as_percent_of_their_mean_size": 20.3}}}]}